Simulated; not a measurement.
{"formula": "CaLa2Ga", "space_group": "Cmcm", "property": "relaxed structure and formation energy", "method": {"name": "r²SCAN", "program": "dft", "known_error": "On alloys and other crystals with few anions or none in our tests, it missed measured formation enthalpies by 0.05 eV per atom and volumes by 1.5% on average. Its competing phases and elements may have used any of our builds. Put on one zero, their energies agreed within 0.13 meV per atom in nine of ten, but about one magnetic run in fifty ended in another state."}, "notes": ["DFT took every step of the relaxation. No distortion of lower symmetry was looked for, except any that an order of spins or orbitals brings, so the crystal may be unstable against one.", "The hull is built from a list of measured and predicted phases of these elements, in the same method. Most of those were relaxed by a learned potential and then loosely by DFT, which in a few left the potential's cell as it was.", "The states at the Fermi level are averaged over about 0.1 eV.", "The formation energy is relative to fcc Ca, double hcp La and α-Ga.", "Our list of phases has no other structure of this formula, so none was compared.", "r²SCAN can give a metal moments that are too large, or that the real one lacks, and can choose the wrong order."], "values": {"formation_energy_eV_per_atom": -0.287, "energy_above_hull_meV_per_atom": 100, "cohesive_energy_eV_per_atom": 3.48, "band_gap_eV": 0.0, "states_at_fermi_level_per_eV_per_atom": 0.88, "unenhanced_sommerfeld_coefficient_mJ_per_K2_per_mol_of_atoms": 2.06, "density_g_per_cm3": 4.73, "volume_Å3_per_atom": 34.01, "magnetic_order": "antiferromagnetic", "kind_of_order_is_decided_in_this_method": true, "net_moment_μB_per_formula_unit": 0.0, "dimensions_of_bonding": 3, "is_polar": false, "nearest_neighbours_Å": {"Ca–Ga": 3.08, "La–Ga": 3.18}, "neighbours": {"Ca": "2 Ga at 3.08 Å (82° apart) and 8 La (4 at 3.84 and 4 at 3.99 Å)", "La": "3 Ga (2 at 3.18 and 1 at 3.33 Å), 6 La at 3.70 to 4.14 Å and 4 Ca (2 at 3.84 and 2 at 3.99 Å)", "Ga": "2 Ca at 3.08 Å and 6 La (4 at 3.18 and 2 at 3.33 Å)"}, "lowest_mixture_of_other_formulas": [{"formula": "CaLaGa", "space_group": "P6_3/mmc", "share_of_atoms": 0.75, "formation_energy_eV_per_atom": -0.516, "structure_is_from": "Alexandria"}, {"formula": "La", "share_of_atoms": 0.25}], "energy_above_that_mixture_meV_per_atom": 100, "lower_form_from_a_second_start": {"space_group": "Cmcm", "cell": {"a": 4.441, "b": 12.751, "c": 9.636}, "sites": [["Ca", "4c", 0, 0.073, 0.25], ["La", "8f", 0, 0.353, 0.0639], ["Ga", "4c", 0, 0.7464, 0.25]]}}, "structure": {"cell": {"a": 4.025, "b": 13.635, "c": 9.917}, "sites": [["Ca", "4c", 0, 0.067, 0.25], ["La", "8f", 0, 0.3547, 0.0614], ["Ga", "4c", 0, 0.7377, 0.25]], "relaxed_in": "r²SCAN", "before_relaxation": {"source": "a calculated one from the Alexandria database", "space_group": "Cmcm", "cell": {"a": 3.913, "b": 13.459, "c": 10.046}, "sites": [["Ca", "4c", 0, 0.0586, 0.25], ["La", "8f", 0, 0.3555, 0.0534], ["Ga", "4c", 0, 0.7374, 0.25]]}}, "notes_on_the_results": {"notes": ["Started from a learned potential's guess instead, DFT relaxes the crystal into another form, with space group Cmcm and 34.10 Å³ per atom, which is 3 meV per atom lower. That form is antiferromagnetic, with moments of up to 0.18 μB within atomic spheres.", "Neighbours in that form: Ca has 2 Ga at 3.13 Å (90° apart) and 10 La (4 at 3.87 and 6 at 4.00 Å). La has 3 Ga (2 at 3.16 and 1 at 3.28 Å), 4 La (1 at 3.59, 2 at 3.65 and 1 at 3.95 Å) and 5 Ca (2 at 3.87 and 3 at 4.00 Å). Ga has 2 Ca at 3.13 Å and 6 La (4 at 3.16 and 2 at 3.28 Å).", "The other values and the later notes are of the crystal, and not of that form."]}, "run_times": {"relaxation_and_ground_state": ["The learned potential PET-MAD, first guess at the structure, which DFT may not use (8 atoms): 17 s on 4 vCPUs (AMD EPYC).", "r²SCAN single point, 11 runs (8 atoms): from 12 s (144 k-points, light settings) to 77 s (144 k-points, spin-polarised, light settings) on 4 vCPUs, summing to 6.5 min.", "r²SCAN single point, 24 runs (spin-polarised): from 9 s (8 atoms, 144 k-points, light settings) to 1.8 min (32 atoms, 48 k-points, light settings) on 16 vCPUs, summing to 12 min.", "r²SCAN relaxation, 4 runs (spin-polarised): from 13 s (8 atoms, 144 k-points, 4 steps) to 49 s (8 atoms, 144 k-points, 7 steps) on 16 vCPUs, summing to 2.1 min.", "r²SCAN single point with band energies (16 atoms, 160 k-points, bands at 114 k-points, spin-polarised): 71 s on 16 vCPUs (AMD EPYC).", "Together these used 4.4 vCPU-hours."]}}